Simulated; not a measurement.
{"formula": "Co2TaTe2", "space_group": "Pnma", "property": "dilute substitutional solute", "of": {"solute": "Cu"}, "method": {"name": "r²SCAN+rVV10 supercell, relaxed in a fixed cell and corrected for its strain", "program": "dft", "known_error": "In pure non-magnetic metals, plain r²SCAN missed 22 measured heats of solution by 0.13 eV on average and up to 0.5, 32 changes of volume by 0.6 Å³ and up to 3.8, with transition metals' the worst, and 18 bindings with a vacancy by 0.07 eV and up to 0.2, and all three heats at saturation were 0.3 to 0.7 eV too high; no compound was checked; no magnet was checked in this functional."}, "notes": ["One atom of Cu took the place of one of Co or Te or Ta in an antiferromagnetic supercell of 80 atoms that repeats every 9.3 Å, and the atoms were relaxed in the fixed cell. Each of seven unlike sites was calculated.", "An element's sites are numbered in the order in which the structure lists them.", "The values leave out spin–orbit coupling.", "The remaining notes are on the crystal's structure and ground state.", "r²SCAN+rVV10 can give a metal moments that are too large, or that the real one lacks, and can choose the wrong order.", "r²SCAN puts the magnetic metals Cr, Fe and Co too low in energy beside many of their compounds, so this crystal's energy above the hull may be too high."], "caution": "Some of these results are doubtful; see the notes after them.", "values": {"replaces": "Co", "site": ["Co", "8d", 0.1845, 0.0355, 0.6552], "heat_of_solution_from_its_element_eV": 0.39, "chemical_potential_of_the_replaced_atom_for_that_heat_from_its_element_eV": 0.0, "heat_of_solution_at_saturation_eV": 0.39, "change_of_volume_Å3_per_solute_atom": 2.2}, "structure": {"cell": {"a": 18.21, "b": 6.601, "c": 6.58}, "sites": [["Co", "8d", 0.1844, 0.0345, 0.0409], ["Co", "8d", 0.1845, 0.0355, 0.6552], ["Ta", "4c", 0.2342, 0.25, 0.3477], ["Ta", "4c", 0.2775, 0.25, 0.8484], ["Te", "4c", 0.0893, 0.25, 0.8491], ["Te", "4c", 0.3887, 0.25, 0.346], ["Te", "8d", 0.0978, 0.006, 0.3482]], "relaxed_in": "r²SCAN+rVV10", "starting_structure": "a calculated one from the Materials Project"}, "ground_state": {"method": "r²SCAN+rVV10", "program": "dft", "energy_above_hull_meV_per_atom": 52, "magnetic_order": "antiferromagnetic"}, "notes_on_the_results": {"notes": ["Those differ slightly, which adds to the error of any difference between the runs, and can by itself fail a check.", "Its heat of solution on Co2 is 0.39 eV, counted from fcc Cu (space group Fm-3m). By these energies the host lies above a mixture of other phases, and so can't grow in equilibrium. The conditions that those would set stand in for its growth, and of them the one that favours the solute most is taken, with a chemical potential, counted from the element at 0 K, of 0.00 eV for Co, in equilibrium with elemental Co. The heat would be 0.40 eV on Co1, 1.12 eV on Te2, 1.43 eV on Te3, 1.49 eV on Ta2, 1.54 eV on Te1 and 1.92 eV on Ta1, in the growth that favours each. So those differences needn't be site preferences. The Cu prefers the site of Co2 to that of Te2 by 1.01 eV where the host is grown poorest in Co or Ta, and the site of Co2 to that of Te2 by 0.73 eV where it is poorest in Te. None of the compounds of Cu that were calculated would form first in that growth, so the heat at saturation is the same. The higher the heat at saturation, the less dissolves. The host lies 52 meV per atom above its competing phases of other formulas, and is taken as level with them for the chemical potentials, which is a convention: setting them by the host and some of those phases could move a heat by many times that much.", "With the Cu on Co2, relaxing moves the nearest atoms: 3 Co by between 0.05 Å inwards and 0.06 Å outwards; 4 Ta by 0.03 Å outwards on average; 3 Te by between 0.02 Å inwards and 0.08 Å outwards. The Cu ends 0.11 Å off the site, and as nearest neighbours has 3 Co at 2.51 to 2.98 Å, 3 Te at 2.57 to 2.66 Å and 4 Ta at 2.65 to 2.82 Å. By the cell's stress and the host's bulk modulus, each atom of Cu would swell the crystal by 2.2 Å³, or 11% of a mean atom's volume. The Cu itself has next to no moment. The cell has a net moment of 2.01 μB.", "On Co1 the Cu would change the volume by +2.8 Å³, and has 3 Co at 2.50 to 3.01 Å, 3 Te at 2.57 to 2.66 Å and 4 Ta at 2.66 to 2.81 Å. On Te2 it would change the volume by −6.9 Å³, and has 4 Co at 2.49 Å and 1 Ta at 2.59 Å. On Te3 it would change the volume by −5.8 Å³, and has 2 Co at 2.45 Å, 2 Ta at 2.73 Å and 1 Te at 2.82 Å. On Ta2 it would change the volume by −3.1 Å³, and has 8 Co at 2.54 to 2.86 Å and 2 Te at 2.70 Å.", "No site between the atoms was calculated. Each cell was relaxed again after the Cu had been pushed 0.3 Å off its place, so that no symmetry could hold it. That gained no more than 0.02 eV. A lower form may still have been missed. Zero-point motion and the entropy of vibrations are left out."]}, "run_times": {"this_property": ["Choice of a supercell: 1 s on 16 vCPUs (Intel Xeon).", "r²SCAN+rVV10 single point, 21 runs (spin-polarised): from 89 s (80 atoms, 8 k-points) to 14 min (80 atoms, 100 k-points) on 16 vCPUs, summing to 91 min.", "r²SCAN+rVV10 single point, 5 runs (80 atoms, 100 k-points, spin-polarised): 11 to 31 min each on 32 vCPUs (Intel Xeon), summing to 91 min.", "r²SCAN+rVV10 relaxation in a fixed cell, 21 runs (80 atoms, 8 k-points, spin-polarised): from 2.2 min (2 steps) to 6.5 min (7 steps) on 16 vCPUs, summing to 83 min.", "r²SCAN+rVV10 relaxation in a fixed cell (80 atoms, 8 k-points, spin-polarised, 11 steps): 82 min on 16 vCPUs (AMD EPYC).", "Together these used 116 vCPU-hours.", "Its runs, timed or not, include those on the perfect crystal, but not any shared ones behind its elements' energies and its competing phases."]}}